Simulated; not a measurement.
{"formula": "SnI2", "space_group": "C2/m", "property": "infrared spectrum", "method": {"name": "r²SCAN+rVV10, from the harmonic vibrations at Γ and the Born charges, with the response to a field in r²SCAN", "program": "dft", "known_error": "In our tests of r²SCAN on 200 measured infrared and Raman lines of 41 crystals, half of the frequencies were within 1.6% and nine in ten within 7%, soft ones worst, but no intensity was compared with a measurement."}, "notes": ["By symmetry, the optical modes are 8Ag + 4Bg, seen in Raman spectra alone; and 4Au + 8Bu, seen in infrared spectra alone.", "Only a few kinds of bond are examined in naming a mode's motion, so it may also stretch others.", "The lines are at their harmonic, transverse frequencies. Stability away from Γ wasn't calculated. Intensities are areas, averaged over directions and for a mole of the formula as it's written. A relative one has the largest as 100, and is null where symmetry forbids the line. Brackets give the direction of the field that is absorbed. Only the main shares of the kinetic energy are given.", "The values leave out spin–orbit coupling.", "The remaining notes are on the crystal's structure and ground state.", "The gap of a halide in r²SCAN+rVV10 is typically 25 to 35% too narrow, by our tests.", "With spin–orbit coupling a gap in r²SCAN+rVV10 is usually too narrow, so it needn't be nearer the real one than the gap without."], "caution": "Some of these results are doubtful; see the notes after them.", "values": {"infrared_active_lines": 12, "strongest_line_cm-1": 69, "its_intensity_km_per_mol": 186, "total_intensity_km_per_mol": 654, "highest_polar_longitudinal_frequency_cm-1": 142, "lines": [{"frequency_cm-1": 18, "symmetry": "Au (∥ b)", "relative_intensity": 34, "raman_active": false, "kinetic_energy": "Sn 50%, I 50%"}, {"frequency_cm-1": 23, "symmetry": "Bg", "relative_intensity": null, "raman_active": true, "kinetic_energy": "Sn 92%"}, {"frequency_cm-1": 28, "symmetry": "Bu (⊥ b)", "relative_intensity": 3, "raman_active": false, "kinetic_energy": "I 81%, Sn 19%"}, {"frequency_cm-1": 31, "symmetry": "Ag", "relative_intensity": null, "raman_active": true, "kinetic_energy": "I 66%, Sn 34%"}, {"frequency_cm-1": 41, "symmetry": "Bu (⊥ b)", "relative_intensity": 24, "raman_active": false, "kinetic_energy": "I 60%, Sn 40%"}, {"frequency_cm-1": 48, "symmetry": "Au (∥ b)", "relative_intensity": 94, "raman_active": false, "kinetic_energy": "I 52%, Sn 48%", "motion": "stretches Sn–I"}, {"frequency_cm-1": 54, "symmetry": "Bu (⊥ b)", "relative_intensity": 3, "raman_active": false, "kinetic_energy": "I 72%, Sn 28%"}, {"frequency_cm-1": 56, "symmetry": "Ag", "relative_intensity": null, "raman_active": true, "kinetic_energy": "I 91%"}, {"frequency_cm-1": 56, "symmetry": "Au (∥ b)", "relative_intensity": 28, "raman_active": false, "kinetic_energy": "Sn 70%, I 30%", "motion": "stretches Sn–I"}, {"frequency_cm-1": 63, "symmetry": "Bg", "relative_intensity": null, "raman_active": true, "kinetic_energy": "I 94%", "motion": "stretches Sn–I"}, {"frequency_cm-1": 69, "symmetry": "Ag", "relative_intensity": null, "raman_active": true, "kinetic_energy": "I 51%, Sn 49%"}, {"frequency_cm-1": 69, "symmetry": "Bu (⊥ b)", "relative_intensity": 100, "raman_active": false, "kinetic_energy": "Sn 59%, I 41%", "motion": "stretches Sn–I"}, {"frequency_cm-1": 78, "symmetry": "Bg", "relative_intensity": null, "raman_active": true, "kinetic_energy": "I 99%"}, {"frequency_cm-1": 78, "symmetry": "Au (∥ b)", "relative_intensity": 1, "raman_active": false, "kinetic_energy": "I 100%"}, {"frequency_cm-1": 81, "symmetry": "Ag", "relative_intensity": null, "raman_active": true, "kinetic_energy": "I 76%, Sn 24%"}, {"frequency_cm-1": 84, "symmetry": "Bu (⊥ b)", "relative_intensity": 3, "raman_active": false, "kinetic_energy": "I 95%"}, {"frequency_cm-1": 85, "symmetry": "Bg", "relative_intensity": null, "raman_active": true, "kinetic_energy": "I 100%"}, {"frequency_cm-1": 89, "symmetry": "Ag", "relative_intensity": null, "raman_active": true, "kinetic_energy": "I 99%"}, {"frequency_cm-1": 94, "symmetry": "Ag", "relative_intensity": null, "raman_active": true, "kinetic_energy": "I 93%"}, {"frequency_cm-1": 103, "symmetry": "Bu (⊥ b)", "relative_intensity": 53, "raman_active": false, "kinetic_energy": "Sn 60%, I 40%", "motion": "stretches Sn–I"}, {"frequency_cm-1": 110, "symmetry": "Ag", "relative_intensity": null, "raman_active": true, "kinetic_energy": "I 73%, Sn 27%", "motion": "stretches Sn–I"}, {"frequency_cm-1": 122, "symmetry": "Bu (⊥ b)", "relative_intensity": 8, "raman_active": false, "kinetic_energy": "Sn 68%, I 32%", "motion": "stretches Sn–I"}, {"frequency_cm-1": 125, "symmetry": "Ag", "relative_intensity": null, "raman_active": true, "kinetic_energy": "I 51%, Sn 49%", "motion": "stretches Sn–I"}, {"frequency_cm-1": 135, "symmetry": "Bu (⊥ b)", "relative_intensity": 1, "raman_active": false, "kinetic_energy": "Sn 56%, I 44%", "motion": "stretches Sn–I"}]}, "structure": {"cell": {"a": 14.224, "b": 4.447, "c": 10.924, "beta": 92.15}, "sites": [["Sn", "2a", 0, 0, 0], ["Sn", "4i", 0.267, 0, 0.308], ["I", "4i", 0.0787, 0, 0.7308], ["I", "4i", 0.3528, 0, 0.9224], ["I", "4i", 0.3604, 0, 0.5609]], "relaxed_in": "r²SCAN+rVV10", "starting_structure": "a calculated one from the Materials Project"}, "ground_state": {"method": "r²SCAN+rVV10", "program": "dft", "energy_above_hull_meV_per_atom": 0, "magnetic_order": "none"}, "notes_on_the_results": {"notes": ["The second strongest line, at 48 cm⁻¹, is 94% as strong as the strongest, so a small error could make them change places.", "The Born charges, as means over directions and each element's atoms, are 4.04 for Sn and −2.02 for I. A line's dipole needn't follow from the mean Born charges, since their principal values run from 2.98 to 4.96 for Sn and from −3.35 to −0.57 for I.", "The polar mode at 18 cm⁻¹ is so soft that a small error in the forces would move it far.", "The lowest vibration at Γ, at 18 cm⁻¹, is too near zero to tell whether the crystal would distort."]}, "run_times": {"this_property": ["r²SCAN+rVV10 finite-difference Γ-point phonons with their ground state (9 atoms, 48 k-points): 70 s on 16 vCPUs (AMD EPYC).", "r²SCAN DFPT permittivity and Born charges with their ground state (9 atoms, 48 k-points, further k-points of its own for the field's response): 21 s on 16 vCPUs (AMD EPYC).", "Together these used 24 vCPU-minutes."]}}